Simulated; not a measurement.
{"formula": "NiPt", "space_group": "P4/mmm", "property": "electric field gradients and quadrupole couplings", "method": {"name": "r²SCAN", "program": "our DFT code", "known_error": "These runs use our DFT code's usual PAW data, as the ground state did."}, "notes": ["The gradients are for atoms at rest. Vzz is the tensor's principal value of largest size. A coupling is the size of eQVzz/h, for the isotope's tabulated quadrupole moment Q (Stone, IAEA, INDC(NDS)-0833, 2021).", "Spin–orbit coupling is left out, which can move the gradients at and beside Pt. In our tests it moved some heavy elements' by next to nothing, and Bi's in Bi₂Se₃ by over half.", "We haven't compared a gradient at Pt with measurement, so the known error doesn't cover it.", "The gradients are those of the magnetic state, whose order, uneven filling of the orbitals or slight distortion can give a site a gradient or an asymmetry that the structure's symmetry forbids. Where it makes a site's atoms differ, the largest is given. An NQR line leaves out the hyperfine field of that order, which would split it.", "The remaining notes are on the crystal's structure and ground state.", "r²SCAN can give a metal moments that are too large, or that the real one lacks, and can choose the wrong order."], "caution": "Some of these results are doubtful; see the notes after them.", "values": {"sites": {"Ni": {"Vzz_1e21_V_per_m2": 3.27, "asymmetry": 0.0, "isotope": "61Ni", "quadrupole_coupling_size_MHz": 12.8, "highest_NQR_line_MHz": 6.41}, "Pt": {"Vzz_1e21_V_per_m2": 5.67, "asymmetry": 0.0, "Vzz_axis": "along c"}}}, "structure": {"cell": {"a": 2.71, "c": 3.572}, "sites": [["Ni", "1a", 0, 0, 0], ["Pt", "1d", 0.5, 0.5, 0.5]], "relaxed_in": "r²SCAN", "starting_structure": "a calculated one from the Alexandria database"}, "ground_state": {"method": "r²SCAN", "program": "our DFT code", "energy_above_hull_meV_per_atom": 0, "magnetic_order": "ferromagnetic", "kind_of_order_is_decided_in_this_method": false}, "notes_on_the_results": {"notes": ["By Löwdin's projections in our DFT code, Pt's d orbitals hold 9.02 electrons, and dxy + dx²−y² − (dxz + dyz)/2 − dz² is −0.09, with z along the axis of Vzz. These counts move charge from anions to cations, so they compare only between sites with like neighbours, and to about 0.03 electron. A positive imbalance makes Vzz more positive, but uneven p orbitals, which aren't counted, often outweigh it.", "The gradient at Pt is what is left of large parts that cancel.", "The gradient at Ni is less sure than the known error says. In our repeats of gradients over 0.3 × 10²¹ V/m² that passed our other checks, our DFT code's and VASP's sizes differed by over a quarter at 17 of 48 sites of Ni, against 4% of the sites of most other elements.", "At Ni, a coarser mesh of k-points may change the gradient by up to a quarter, or by 0.04 × 10²¹ V/m² where it is small.", "The remaining notes are on the crystal's structure and ground state.", "The crystal's relaxation began in space group Pm-3m with 2 atoms in the primitive cell, and didn't keep that symmetry.", "Learned potentials relaxed some other structures of this formula and put them higher, and DFT didn't calculate them, so one may still be lower.", "The magnetic order is undecided, since an order that lay near or below parallel spins in rougher runs has no final run on this structure."]}, "run_times": {"this_property": ["Our DFT code, r²SCAN single point with electric field gradients (4 atoms, 18,522 k-points, spin-polarised): 83 s on 16 vCPUs (Intel Xeon).", "Our DFT code, r²SCAN single point with electric field gradients on a coarser k-mesh as a check (4 atoms, 7,200 k-points, spin-polarised): 77 s on 4 vCPUs (Intel Xeon).", "Our DFT code, r²SCAN single point (4 atoms, 3,888 k-points, spin-polarised): 2.3 min on 4 vCPUs (Intel Xeon).", "Together these used 37 vCPU-minutes."]}}